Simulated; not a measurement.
{"formula": "Nd3BiO4Cl4", "space_group": "Pmm2", "property": "band gap", "method": {"name": "HSE06, without phonons or spin–orbit coupling, but for the values that name the coupling", "program": "Our DFT code (and our DFT code for the ground state's spin–orbit coupling)", "known_error": "In our tests on 56 compounds of Tl, Pb or Bi, HSE06 without spin–orbit coupling missed the measured gap by 0.5 eV on average, and was usually too wide."}, "notes": ["Real 4f levels can lie within the gap, and absorb light below it.", "In our tests on 16 gaps under 4 eV, HSE06 with the coupling was 0.2 eV narrower than measured on average, and it can be 1 eV narrower in an ionic crystal.", "Coordinates of k are in the reciprocal axes of the conventional cell.", "The remaining notes are on the crystal's structure and ground state.", "Nd is calculated as trivalent, with its 4f electrons held in the core, so their moment and levels are left out. Its PAW file is pslibrary's, regenerated with an added f projector that was set by agreement with VASP."], "structure": {"cell": {"a": 4.001, "b": 8.002, "c": 7.017}, "sites": [["Nd", "1a", 0, 0, 0], ["Nd", "2h", 0.5, 0.2477, 0.3569], ["Bi", "1b", 0, 0.5, 0.022], ["O", "1c", 0.5, 0, 0.1794], ["O", "1d", 0.5, 0.5, 0.1768], ["O", "2g", 0, 0.2565, 0.1778], ["Cl", "1a", 0, 0, 0.5328], ["Cl", "1b", 0, 0.5, 0.533], ["Cl", "2h", 0.5, 0.2335, 0.8022]], "relaxed_in": "r²SCAN", "starting_structure": "a calculated one, made by putting other elements into a structure from the Materials Project or the Crystallography Open Database and relaxing it with the learned potential PET-OMat"}, "values": {"band_gap_eV": 4.93, "gap_type": "indirect", "valence_top_at": "zone-boundary point k = (0, 0, 0.5)", "conduction_bottom_at": "zone-boundary point k = (0, 0.5, 0.5)", "least_direct_gap_eV": 5.02, "least_direct_gap_at": "zone-boundary point k = (0, 0.5, 0.5)", "band_gap_with_spin_orbit_eV": 4.33, "least_direct_gap_with_spin_orbit_eV": 4.47}, "ground_state": {"method": "r²SCAN", "program": "Our DFT code, and our DFT code for spin–orbit coupling", "energy_above_hull_meV_per_atom": 0, "band_gap_eV": 4.25, "band_gap_with_spin_orbit_eV": 3.65, "magnetic_order_without_4f_moments": "none"}, "notes_on_the_results": {"notes": ["The gap with spin–orbit coupling is HSE06's, less the 0.60 eV that the coupling takes from the gap in r²SCAN on this structure. That is only an estimate. The least direct gap with it is estimated in the same way. HSE06 itself wasn't run with the coupling, which the build that ran it can't add with 4f electrons in the core.", "The remaining notes are on the crystal's structure and ground state.", "The earlier builds can't add it with PAW files that hold 4f electrons in the core. The two runs' gaps are 3.67 eV with the coupling and 4.26 eV without it, and the gap that is given adds that change to the ground state's own."]}, "run_times": {"this_property": ["Our DFT code, HSE06 single point with band energies (12 atoms, 45 k-points, bands at 9 k-points): 2.9 min on 16 vCPUs (Intel Xeon)."]}}